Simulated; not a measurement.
{"formula": "C15H12ClN3O4", "space_group": "Cc", "property": "effective masses", "method": {"name": "r²SCAN+rVV10 without spin–orbit coupling or phonons, as the bare bands' conductivity masses, averaged over each edge's carriers at 300 K", "program": "The DFT code and BoltzTraP2 26.3.1"}, "notes": ["A carrier's mass is the harmonic mean over directions.", "The distance to the next band is the least at one k-point, among the states within 0.1 eV of the edge.", "A density-of-states mass gives the effective density of states at 300 K, and can lie under the conductivity mass where a band isn't parabolic.", "Values are capped at 50 mₑ. A heavier mass is only rough, and the interpolation's noise can make it far too light.", "Coordinates of k are in the reciprocal axes of the conventional cell.", "The remaining notes are on the crystal's structure and ground state.", "In a crystal of molecules, the gap in r²SCAN+rVV10 was typically 35 to 45% narrower than by G₀W₀ in our tests."], "values": {"electron_mass_mₑ": 13, "electron_masses_by_direction_mₑ": {"at 19° from c": 5.6, "at 19° from the normal to the bc plane": 30, "along b": "over 50"}, "electron_density_of_states_mass_mₑ": 12, "effective_density_of_conduction_states_at_300_K_per_cm3": 1.1e+21, "conduction_bottom_at": "near k = (0.41, 0, 0.44)", "distance_to_the_next_conduction_band_eV": 0.0, "hole_mass_mₑ": "over 50", "hole_masses_by_direction_mₑ": {"at 5° from [10−1]": "over 50", "along b": "over 50", "at 15° from [101]": "over 50"}, "hole_density_of_states_mass_mₑ": 21, "effective_density_of_valence_states_at_300_K_per_cm3": 2.5e+21, "valence_top_at": "zone-boundary point k = (0, 1, 0)", "distance_to_the_next_valence_band_eV": 0.0}, "structure": {"cell": {"a": 11.045, "b": 13.447, "c": 9.272, "beta": 97.65}, "sites": [["C", "4a", 0, 0.0622, 0], ["C", "4a", 0.0739, 0.2451, 0.8943], ["C", "4a", 0.0911, 0.1547, 0.8251], ["C", "4a", 0.1102, 0.3334, 0.8342], ["C", "4a", 0.1461, 0.1537, 0.6973], ["C", "4a", 0.1619, 0.3331, 0.7048], ["C", "4a", 0.1788, 0.2417, 0.6377], ["C", "4a", 0.1967, 0.4222, 0.6265], ["C", "4a", 0.2812, 0.3313, 0.2006], ["C", "4a", 0.3194, 0.1491, 0.1694], ["C", "4a", 0.3264, 0.2479, 0.1228], ["C", "4a", 0.3592, 0.0694, 0.0921], ["C", "4a", 0.3767, 0.2639, -0.0057], ["C", "4a", 0.4077, 0.0867, 0.9648], ["C", "4a", 0.4152, 0.1844, 0.918], ["H", "4a", 0.0339, 0.2478, 0.9948], ["H", "4a", 0.0629, 0.0856, 0.0946], ["H", "4a", 0.0966, 0.4025, 0.8902], ["H", "4a", 0.1598, 0.0828, 0.6463], ["H", "4a", 0.2192, 0.2418, 0.5376], ["H", "4a", 0.218, 0.4874, 0.3142], ["H", "4a", 0.2595, 0.3204, 0.3108], ["H", "4a", 0.3539, -0.0055, 0.1333], ["H", "4a", 0.3837, 0.3387, 0.954], ["H", "4a", 0.4405, 0.0265, 0.9034], ["H", "4a", 0.4191, 0.3905, 0.4898], ["H", "4a", 0.4727, 0.5147, 0.5125], ["O", "4a", 0.0574, 0.0652, 0.871], ["O", "4a", 0.2005, 0.4193, 0.494], ["O", "4a", 0.4772, 0.2907, 0.7475], ["O", "4a", 0.4905, 0.1324, 0.7102], ["N", "4a", 0.2265, 0.4932, 0.2055], ["N", "4a", 0.2657, 0.4149, 0.1337], ["N", "4a", 0.4646, 0.2039, 0.7832], ["Cl", "4a", 0.2581, 0.1221, 0.3267]], "relaxed_in": "r²SCAN+rVV10", "starting_structure": "a measured one from the Crystallography Open Database"}, "ground_state": {"method": "r²SCAN+rVV10", "program": "dft", "energy_above_hull_meV_per_atom": 389, "magnetic_order": "none"}, "notes_on_the_results": {"notes": ["Electrons, whose edge lies at a point near k = (0.41, 0, 0.44): 5.61 mₑ at 19° from c, 30.2 at 19° from the normal to the bc plane and 71 along b, with a harmonic mean of 13.3. Their density-of-states mass, with all bands and valleys, is 12.5 mₑ. At the edge's own wavevector, the next band lies 0.06 eV higher. Among the states within 0.1 eV of the edge, that vertical distance falls to zero.", "The valence band comes within 0.02 eV of its top at a point near k = (0.41, 0, 0.44) too.", "Holes, whose edge lies at the zone-boundary point k = (0, 1, 0): 63 mₑ at 5° from [10−1], 66 along b and 230 at 15° from [101], with a harmonic mean of 85. Their band comes within 0.02 eV of that edge at a point near k = (0.41, 0, 0.44), where the gap counts as direct. Their density-of-states mass, with all bands and valleys, is 21.3 mₑ. At the edge's own wavevector, the next band lies 0.03 eV lower. Among the states within 0.1 eV of the edge, that vertical distance falls to zero.", "The remaining notes are on the crystal's structure and ground state.", "Its volume ends 8% smaller than in the measured structure from which it began. The calculation leaves out thermal and zero-point expansion."], "on_the_method": {"known_error": "We have no test on crystals of molecules or on bands as narrow as its electrons' and holes', whose masses depend strongly on the functional, and whose real carriers often hop as small polarons."}}, "run_times": {"this_property": ["r²SCAN+rVV10 single point with band energies, 6 runs (70 atoms, 18 k-points): from 23 s (bands at 2 k-points) to 3.8 min (bands at 320 k-points) on 16 vCPUs (Intel Xeon), summing to 12 min.", "BoltzTraP2, band interpolation and Boltzmann transport (70 atoms, 6 bands, 196 irreducible k-points): 3 s on 4 vCPUs (AMD EPYC).", "Together these used 3.3 vCPU-hours."]}}